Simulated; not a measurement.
{"formula": "Pd8Cu2Te", "space_group": "C2/m", "property": "optical response and colour of a metal", "method": {"name": "r²SCAN", "program": "dft", "known_error": "In our tests on 21 metals, its reflectance near 633 nm missed the measured one by 4 percentage points in the median, but by 19 to 28 in copper, TiN and AuAl₂, and in an earlier test by 38 in VN."}, "notes": ["The spectrum is that of independent particles, without local fields or spin–orbit coupling. The free electrons' damping isn't calculated, but taken as 0.1 eV. The transitions between bands are smeared by 0.1 eV, and their lifetimes, which would smooth peaks and dips, are left out.", "A reflectance is a flat surface's at normal incidence, and the colour is that of its mirror reflection in daylight. They and ε are means over polarisations. The film is free-standing and has that mean ε, and the sunlight is AM1.5G. The sphere is far smaller than the wavelength, and a value for a range is a mean over photon energy.", "The lowest plasmon is taken as the first energy at which ε₁ rises through zero with an ε₂ under 2, or under 5 if that zero is sharp."], "values": {"unscreened_plasma_energy_of_free_electrons_eV": 3.69, "least_unscreened_plasma_energy_over_polarisations_eV": 3.28, "polarisation_of_plasmon_and_onset": "in the direction in which the crystal conducts best", "lowest_plasmon_eV": null, "interband_onset_eV": null, "reflectance_percent": {"450 nm": 58, "550 nm": 62, "633 nm": 64, "650 nm": 64}, "permittivity_at_633_nm": {"ε1": -8.9, "ε2": 21}, "interband_ε2": {"0.5 eV": 102, "0.75 eV": 66, "1 eV": 46, "1.25 eV": 35, "1.5 eV": 30, "2 eV": 21, "3 eV": 10, "5 eV": 5.8}, "plasmonic_quality_−ε1/ε2_at_633_nm": 0.42, "colour_CIELAB": {"L*": 83, "a*": 0, "b*": 4, "C*": 4}, "sunlight_absorbed_by_an_opaque_piece_percent": 34, "daylight_through_a_10_nm_film_percent": 23, "width_of_hyperbolic_range_eV": 0.0, "absorption_of_a_small_sphere_in_water_um2_per_um3": {"400 to 700 nm": 18, "700 to 1350 nm": 4.1}, "mean_interband_ε2_from_800_to_2500_nm": 51}, "structure": {"cell": {"a": 13.86, "b": 4.061, "c": 6.031, "beta": 104.52}, "sites": [["Pd", "4i", 0.0977, 0, 0.4632], ["Pd", "4i", 0.1809, 0, 0.9211], ["Pd", "4i", 0.3488, 0, 0.7884], ["Pd", "4i", 0.4546, 0, 0.2673], ["Cu", "4i", 0.2751, 0, 0.3574], ["Te", "2a", 0, 0, 0]], "relaxed_in": "r²SCAN", "starting_structure": "a calculated one from the Alexandria database"}, "ground_state": {"method": "r²SCAN", "program": "dft", "energy_above_hull_meV_per_atom": 23, "magnetic_order": "none"}, "notes_on_the_results": {"notes": ["The free electrons' plasma energy is 3.69 eV (4.0 at 26° from c, 3.8 at 40° from a and 3.3 along b). The plasmon is given for light polarised in the direction in which the crystal conducts best. That polarisation's ε₁ first rises through zero at 6.28 eV, but with an ε₂ of 4.3 that is too damped to count as a plasmon. With such a loss a zero counts only if its width is under a fifth of its energy, and this one's width is more than that energy. That polarisation has no plasmon up to 24 eV.", "For light polarised in the direction in which the crystal conducts best, the ε₂ of the transitions between bands is already over 1 at 0.3 eV, the lowest energy that is looked at, so no onset is given.", "The absorption of a small sphere of it in water has no strong, clear peak between 0.5 and 5 eV, but rises to 77 μm² per μm³ by 5 eV. The sphere's plasmon needs ε₁ near −3.5 and a small ε₂.", "From 6.07 eV to 6.74 eV, ε₁ is negative for one polarisation and positive for another, and that is the widest of several such stretches. But to count as hyperbolic it has to be larger in size than ε₂ in both, and no such range is 0.05 eV wide. Within that stretch it comes nearest at 6.24 eV, where ε is −0.47 + 4.0i at 33° from a and 0.24 + 4.4i along b."]}, "run_times": {"this_property": ["r²SCAN single point with independent-particle optics (11 atoms, 392 k-points, 196-point k-mesh for the optics, 191 bands, k·p interpolation between the k-points): 72 s on 16 vCPUs (AMD EPYC)."]}}